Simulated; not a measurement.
{"formula": "Pd2CuAg", "space_group": "R3m", "property": "Bader charges", "method": {"name": "r²SCAN, with Bader's analysis of the density", "program": "our DFT code", "known_error": "In our tests on over 100 crystals, our DFT code's and VASP's mean charges of an element differed by 0.01 e in the median, and by about 0.3 e at most, in perchlorates, where our DFT code's match a calculation with all the electrons."}, "notes": ["A Bader charge is not an oxidation state: in a salt it's usually smaller, and in an alloy it also counts how the atoms share the space.", "Our own script averages the atoms' charges, and gives any maximum of the density on a bond between two like atoms of a non-metal or metalloid to those atoms.", "Electrons between the atoms, as in an electride, count as an atom's unless the density has a maximum there."], "structure": {"cell": {"a": 2.77, "c": 26.536}, "sites": [["Pd", "3a", 0, 0, 0], ["Pd", "3a", 0, 0, 0.1782], ["Cu", "3a", 0, 0, 0.5892], ["Ag", "3a", 0, 0, 0.4223]], "relaxed_in": "r²SCAN", "starting_structure": "a calculated one from the Alexandria database"}, "values": {"mean_charges_e": {"Pd": -0.18, "Cu": 0.25, "Ag": 0.11}, "mean_basin_volumes_Å3": {"Pd": 15.9, "Cu": 11.7, "Ag": 15.4}}, "ground_state": {"method": "r²SCAN", "program": "our DFT code", "energy_above_hull_meV_per_atom": 33, "magnetic_order": "none"}, "run_times": {"this_property": ["Our DFT code, r²SCAN single point with Bader charges (4 atoms, 3,456 k-points): 36 s on 4 vCPUs (Intel Xeon)."]}}